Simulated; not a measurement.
{"material": "I4₁md NbAs(101) on P6₃/mmc Ti₂AlN(0001)", "family": "joints between two conductors", "design": {"substrate": "Ti2AlN", "film": "NbAs", "fit": 1}, "method": "One abrupt interface between two stoichiometric slabs in vacuum, at 0 K, with the film strained to the substrate. Indices are on the axes of each space group's standard setting. Each crystal was relaxed beforehand in r²SCAN+rVV10 in VASP. The learned potential PET-MAD ranked its faces and endings, and with D3 chose the arrangement, and but for magnetic metals and some other magnets set the film's thinning and inner displacements and each slab's far face, which DFT holds as they are. r²SCAN+rVV10 in our DFT code (PAW, 480 eV, dipole correction) relaxed up to 6 Å on each side of the interface, and the same atoms of each slab alone, for up to three pairs of endings. The values are those of the pair with the highest work of separation less the cost of its two cuts, which is the potential's less what the bare slabs gain in DFT.", "check_against_measurements": {"summary": "The works were compared with published values for 30 pairs. The 6 pairs of solid elements, whose values rest on estimated surface energies, were 0.27 J/m² off (root mean square), but the 24 of a metal on a carbide, nitride or boride, mostly measured as liquid drops and then raised by 28% (the median by which the solid metals' calculated surface energies exceed their liquids' measured surface tensions), were 1.3 J/m² too high on average, and their differences hardly beat predicting none (1.15 against 1.26 J/m²). The work functions of 41 faces, nearly all of elements, were 0.31 eV off, and 0.11 eV too low on average. Works between other compounds, and the distance, are unchecked. About a fifth of the library was added after this comparison: most of its magnets, ordered alloys and semimetals, every crystal of over 24 atoms, and those with Pr, Nd or a noble gas.", "properties": {"work of separation": {"bar": "missed, with an error in a change of 1.18 J/m², against a bar of 0.45 and 1.44 for predicting no change", "least_change_taken_as_resolved": "1.45 J/m²"}, "contact potential": {"bar": "missed, with an error in a change of 0.41 eV, against a bar of 0.30 and 0.82 for predicting no change", "least_change_taken_as_resolved": "0.45 eV"}}}, "warnings": ["Nothing tests how far the two crystals would react in time, or whether this interface could be grown. Other faces, endings or oxygen contents can give very different values."], "substrate": {"formula": "Ti2AlN", "space_group": "P6_3/mmc", "lattice_lengths_A": [2.975, 2.975, 13.605], "face": "(0001)", "cells_in_the_ending": 1, "outer_planes_before_relaxing": "Ti, N at 1.2 Å, Ti at 2.3 Å", "on_the_relaxed_bare_face": "each element's outermost atom lies at a depth of 0.0 Å for Ti, 1.1 Å for N and 4.5 Å for Al", "bare_work_function_eV": 4.87}, "film": {"formula": "NbAs", "space_group": "I4_1md", "lattice_lengths_A": [3.454, 3.454, 11.718], "face": "(101)", "cells_in_the_ending": 1, "outer_planes_before_relaxing": "As, Nb at 0.6 Å, Nb at 1.4 Å, As at 2.5 Å", "on_the_relaxed_bare_face": "each element's outermost atom lies at a depth of 0.0 Å for As and 0.7 Å for Nb", "note": "The lattice lengths are the unstrained crystal's, and the bare levels the strained film's.", "bare_work_function_eV": 4.43}, "fit": "3 cells of NbAs(101) on 8 of Ti₂AlN(0001), with [13-1] along [5-4-10], in 61.3 Å² and 112 atoms; the film is strained by −0.5% and −2.6% in the plane and +1.3% along its normal", "values": {"work_of_separation_J_per_m2": 3.99, "shortest_distance_across_A": 2.36, "contact_potential_eV": -0.44}, "standard_errors": {}, "definitions": {"work_of_separation_J_per_m2": "The energy to part the interface into two relaxed slabs, with the film still strained.", "shortest_distance_across_A": "The shortest distance between an atom of the substrate and one of the film.", "contact_potential_eV": "The film's work function less the substrate's, on the bare faces that join."}, "search": ["the learned potential PET-MAD, with D3's dispersion, relaxed 32 placings of 4 pairs of endings, and has a work of separation of 4.59 J/m² for this one", "Ti₂AlN ends, before relaxing and in one cell of its face, in Ti, N at 1.2 Å, Ti at 2.3 Å", "NbAs ends, before relaxing and in one cell of its face, in As, Nb at 0.6 Å, Nb at 1.4 Å, As at 2.5 Å"], "other_endings": ["in the same DFT with NbAs ending in As, As at 0.8 Å, Nb at 1.4 Å, Nb at 2.2 Å, which ranks 0.23 J/m² behind: contact potential +0.56 eV and work of separation 3.97 J/m², with a bare work function of 5.43 eV for NbAs and As–Ti nearest across (its joined cell's furthest atom, of As, moved 0.42 Å)"], "bonding": "shortest distance across 2.36 Å (As–Ti, the film's atom first); contacts within 1.17 times their covalent radii and 0.7 Å of both atoms' shortest: As–Ti 11.4 per nm² at 2.36–2.68 Å, Nb–Ti 11.4 per nm² at 2.74–3.44 Å", "structure": {"cell_A": [[-1.488, 7.73, 0.0], [-7.438, -2.577, 0.0], [0.0, 0.0, 40.32]], "symbols": "Al Ti N Ti Al Ti N Ti Al Ti N Ti Al Ti N Ti Al Ti N Ti Al Ti N Ti Al Ti N Ti Al Ti N Ti Al Ti N Ti Al Ti N Ti Al Ti N Ti Al Ti N Ti Al Ti N Ti Al Ti N Ti Al Ti N Ti Al Ti N Ti As Nb Nb As As Nb Nb As As Nb Nb As As Nb Nb As As Nb Nb As As Nb Nb As As Nb Nb As As Nb Nb As As Nb Nb As As Nb Nb As As Nb Nb As As Nb Nb As", "substrate_atoms": 64, "positions_from_the_learned_potential_A": [[-5.95, 1.71, 7.26], [-4.46, 0.86, 9.49], [-5.95, 0.0, 10.66], [-5.95, 1.72, 11.82], [-4.46, 0.86, 14.03], [-5.96, 1.71, 16.25], [-5.97, 0.01, 17.41], [-4.47, 0.8, 18.58], [-7.44, 4.29, 7.26], [-5.95, 3.43, 9.49], [-7.44, 2.58, 10.66], [-7.44, 4.29, 11.82], [-5.95, 3.44, 14.03], [-7.45, 4.29, 16.22], [-7.43, 2.6, 17.42], [-5.9, 3.51, 18.4], [-2.97, 1.71, 7.26], [-1.49, 0.86, 9.49], [-2.98, 0.0, 10.66], [-2.98, 1.72, 11.82], [-1.49, 0.86, 14.03], [-2.97, 1.71, 16.25], [-2.99, -0.02, 17.43], [-1.47, 0.83, 18.58], [-4.46, 4.29, 7.26], [-2.98, 3.43, 9.49], [-4.46, 2.58, 10.66], [-4.46, 4.29, 11.82], [-2.98, 3.44, 14.03], [-4.44, 4.3, 16.22], [-4.44, 2.55, 17.4], [-2.92, 3.4, 18.52], [-4.46, -0.86, 7.26], [-4.46, 6.01, 9.49], [-5.95, 5.15, 10.66], [-4.46, -0.86, 11.82], [-4.46, 6.01, 14.03], [-4.46, -0.85, 16.24], [-5.96, 5.2, 17.34], [-4.49, 5.97, 18.64], [-7.44, -0.86, 7.26], [-5.95, -1.72, 9.49], [-0.0, 0.0, 10.66], [-7.44, -0.86, 11.82], [-5.95, -1.72, 14.03], [-7.44, -0.85, 16.25], [-1.51, 7.7, 17.35], [-6.01, -1.71, 18.51], [-1.49, 4.29, 7.26], [-7.44, 0.86, 9.49], [-1.49, 2.58, 10.66], [-1.49, 4.29, 11.82], [-7.44, 0.86, 14.03], [-1.47, 4.29, 16.26], [-1.44, 2.56, 17.4], [-7.42, 0.91, 18.65], [-2.97, 6.87, 7.26], [-1.49, 6.01, 9.49], [-2.98, 5.15, 10.66], [-2.98, 6.87, 11.82], [-1.49, 6.01, 14.03], [-3.0, 6.86, 16.26], [-2.99, 5.14, 17.4], [-1.54, 5.97, 18.58], [-3.43, 0.93, 33.06], [-2.34, 2.78, 31.77], [-2.14, -0.3, 31.08], [-7.55, 0.63, 30.49], [-2.97, 1.7, 29.6], [-1.79, 3.74, 28.5], [-1.67, 0.51, 27.69], [-7.06, 1.49, 27.08], [-2.48, 2.55, 26.27], [-1.32, 4.59, 25.15], [-1.18, 1.36, 24.32], [-3.58, 0.59, 23.71], [-2.04, 3.4, 22.96], [-2.32, -0.61, 21.65], [-0.63, 2.28, 21.08], [-3.07, 1.65, 20.49], [-6.4, 2.65, 33.06], [-5.31, 4.5, 31.77], [-5.12, 1.42, 31.08], [-3.09, 4.92, 30.49], [-5.95, 3.41, 29.6], [-4.77, 5.45, 28.5], [-4.64, 2.23, 27.69], [-2.59, 5.78, 27.08], [-5.45, 4.27, 26.27], [-4.27, 6.31, 25.17], [-4.17, 3.05, 24.35], [-6.59, 2.3, 23.74], [-4.95, 5.14, 22.99], [-5.29, 1.04, 21.79], [-3.69, 4.15, 21.02], [-6.11, 3.15, 20.74], [-1.94, 6.94, 33.06], [-6.8, -1.51, 31.77], [-8.09, 3.13, 31.08], [-4.58, -1.09, 30.49], [-1.48, 7.71, 29.6], [-6.25, -0.56, 28.5], [-7.62, 3.95, 27.69], [-4.08, -0.23, 27.08], [-6.94, -1.75, 26.27], [-5.75, 0.28, 25.15], [-7.14, 4.77, 24.35], [-2.13, 6.63, 23.71], [-6.42, -0.93, 22.97], [-8.33, 2.8, 21.81], [-6.45, 5.75, 21.01], [-1.47, 7.57, 20.53]], "relaxed_positions_A": [[-5.95, 1.71, 7.26], [-4.46, 0.86, 9.49], [-5.95, 0.0, 10.66], [-5.95, 1.72, 11.82], [-4.46, 0.86, 14.03], [-5.95, 1.71, 16.27], [-5.97, 0.01, 17.45], [-4.47, 0.79, 18.64], [-7.44, 4.29, 7.26], [-5.95, 3.43, 9.49], [-7.44, 2.58, 10.66], [-7.44, 4.29, 11.82], [-5.95, 3.44, 14.03], [-7.46, 4.28, 16.25], [-7.44, 2.6, 17.45], [-5.9, 3.52, 18.44], [-2.97, 1.71, 7.26], [-1.49, 0.86, 9.49], [-2.98, 0.0, 10.66], [-2.98, 1.72, 11.82], [-1.49, 0.86, 14.03], [-2.97, 1.71, 16.27], [-2.99, -0.02, 17.46], [-1.48, 0.83, 18.6], [-4.46, 4.29, 7.26], [-2.98, 3.43, 9.49], [-4.46, 2.58, 10.66], [-4.46, 4.29, 11.82], [-2.98, 3.44, 14.03], [-4.44, 4.3, 16.23], [-4.45, 2.55, 17.43], [-2.94, 3.41, 18.55], [-4.46, -0.86, 7.26], [-4.46, 6.01, 9.49], [-5.95, 5.15, 10.66], [-4.46, -0.86, 11.82], [-4.46, 6.01, 14.03], [-4.47, -0.84, 16.27], [-5.96, 5.2, 17.36], [-4.51, 5.96, 18.65], [-7.44, -0.86, 7.26], [-5.95, -1.72, 9.49], [-0.0, 0.0, 10.66], [-7.44, -0.86, 11.82], [-5.95, -1.72, 14.03], [-7.44, -0.85, 16.28], [-1.51, 7.7, 17.38], [-6.01, -1.69, 18.56], [-1.49, 4.29, 7.26], [-7.44, 0.86, 9.49], [-1.49, 2.58, 10.66], [-1.49, 4.29, 11.82], [-7.44, 0.86, 14.03], [-1.48, 4.29, 16.27], [-1.45, 2.56, 17.43], [-7.42, 0.91, 18.66], [-2.97, 6.87, 7.26], [-1.49, 6.01, 9.49], [-2.98, 5.15, 10.66], [-2.98, 6.87, 11.82], [-1.49, 6.01, 14.03], [-3.0, 6.86, 16.28], [-2.99, 5.14, 17.42], [-1.55, 5.98, 18.62], [-3.4, 0.95, 33.15], [-2.31, 2.8, 31.86], [-2.12, -0.29, 31.18], [-7.53, 0.64, 30.58], [-2.95, 1.71, 29.7], [-1.77, 3.75, 28.6], [-1.64, 0.53, 27.78], [-7.03, 1.5, 27.18], [-2.45, 2.56, 26.37], [-1.3, 4.59, 25.23], [-1.15, 1.39, 24.41], [-3.54, 0.61, 23.81], [-2.02, 3.4, 22.98], [-2.28, -0.57, 21.78], [-0.61, 2.26, 21.11], [-3.06, 1.64, 20.54], [-6.38, 2.66, 33.15], [-5.29, 4.52, 31.86], [-5.09, 1.43, 31.18], [-3.06, 4.94, 30.58], [-5.92, 3.43, 29.7], [-4.74, 5.47, 28.6], [-4.62, 2.25, 27.78], [-2.57, 5.8, 27.18], [-5.43, 4.28, 26.37], [-4.25, 6.32, 25.26], [-4.14, 3.07, 24.44], [-6.56, 2.32, 23.82], [-4.93, 5.16, 23.07], [-5.23, 1.07, 21.93], [-3.75, 4.14, 21.07], [-6.14, 3.06, 20.74], [-1.91, 6.96, 33.15], [-6.77, -1.5, 31.86], [-8.07, 3.15, 31.18], [-4.55, -1.07, 30.58], [-1.46, 7.72, 29.7], [-6.23, -0.54, 28.6], [-7.59, 3.96, 27.78], [-4.06, -0.21, 27.18], [-6.92, -1.73, 26.37], [-5.74, 0.29, 25.23], [-7.12, 4.79, 24.44], [-2.11, 6.65, 23.81], [-6.38, -0.93, 23.0], [-8.31, 2.82, 21.93], [-6.42, 5.69, 21.07], [-1.46, 7.55, 20.57]], "largest_force_eV_per_A": 0.05}, "run_times": ["structure search with the learned potential PET-MAD and D3 (112 atoms): 171 s on 16 vCPUs (AMD EPYC).", "r²SCAN+rVV10 relaxation of a slab in our DFT code, 5 runs (48 to 112 atoms): 31 to 216 s each on 16 vCPUs (AMD EPYC).", "r²SCAN+rVV10 single point of a slab in our DFT code, 5 runs (48 to 112 atoms): 19 to 165 s each on 16 vCPUs (AMD EPYC)."]}